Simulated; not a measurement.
{"formula": "Mn3O4", "space_group": "I4_1/amd", "property": "relaxed structure and ground state", "method": {"name": "PBE0", "program": "dft", "in_general": "The crystal is relaxed with density functional theory in a plane-wave PAW code, using PBE0, a hybrid functional with a quarter of exact exchange, with spin. DFT starts from a learned potential's guess (PET-MAD or PET-OMat) where that lies near the starting structure, and from the starting structure too where the guess goes far. A few collinear magnetic orders are tried wherever a moment survives, and the relaxation keeps the starting symmetry unless such an order lowers it. All this is at 0 K, for perfectly ordered crystals, without zero-point energy, spin–orbit coupling, a Hubbard U or long-range dispersion forces. Here r²SCAN relaxes each crystal first and searches its magnetic orders. PBE0 then relaxes it again on a coarser k-mesh, and its energy is corrected to the usual mesh by the change that r²SCAN shows between the two. In HSE06, where we tested it, that leaves an error of about 2 meV per atom in an insulator, and up to 20 in a metal. Where both functionals give a crystal no moments and a gap of over 0.15 eV, and r²SCAN shows that the coarser mesh displaces its structure, that is corrected in the same way."}, "structure": {"origin_choice": 2, "cell": {"a": 5.744, "c": 9.525}, "sites": [["Mn", "4a", 0, 0.75, 0.125], ["Mn", "8d", 0, 0, 0.5], ["O", "16h", 0, 0.029, 0.2575]], "relaxed_in": "PBE0", "starting_structure": "a measured one from the Crystallography Open Database", "before_relaxation": {"space_group": "I4_1/amd", "origin_choice": 2, "cell": {"a": 5.769, "c": 9.46}, "sites": [["Mn", "4a", 0, 0.75, 0.125], ["Mn", "8d", 0, 0, 0.5], ["O", "16h", 0, 0.0277, 0.2592]]}}, "values": {"volume_Å3_per_atom": 11.23, "density_g_per_cm3": 4.84, "formation_energy_eV_per_atom": -1.989, "band_gap_eV": 3.7, "least_direct_gap_eV": 3.72, "magnetic_order": "antiferromagnetic", "net_spin_moment_μB_per_formula_unit": 0.0, "largest_atomic_spin_moment_μB": 4.05}, "measured": ["Measured at 295 K: a = 5.769 Å and c = 9.460 Å (Baron et al., American Mineralogist 83, 786, 1998; COD 9001963). The relaxed volume is 0.2% smaller. In the measured cell, the relaxed fractional coordinates put every atom within 0.02 Å of its measured place."], "notes_on_the_results": {"notes": ["Relaxed Mn₃O₄: space group I4_1/amd, 14 atoms in the primitive cell, 11.23 Å³ per atom, 4.84 g/cm³", "Neighbours: Mn1 has 4 O at 2.04 Å [MnO₄ tetrahedron, angles 104 to 113°]. Mn2 has 6 O (4 at 1.92 and 2 at 2.32 Å) [MnO₆ octahedron, uneven bonds, angles 83 to 97°]. O has 4 Mn (2 at 1.92, 1 at 2.04 and 1 at 2.32 Å). The shortest Mn–Mn distance is 2.87 Å.", "Formation energy: −1.989 eV per atom, from antiferromagnetic δ-Mn (space group Im-3m, not its usual form) and O₂ molecules.", "Magnetism: antiferromagnetic, with no net moment. Spins are opposed in all of the Mn2–Mn2 pairs at 2.87 Å and in half at 3.13 Å. The spins form (110) layers 1.0 Å apart, two up and two down. The moments within atomic spheres, whose radii are about 0.4 of each atom's shortest bond and so grow with it, are Mn1 ±4.05; Mn2 ±3.30; O ±0.06 and ±0.03 μB. r²SCAN searched the magnetic orders from 14 collinear starts, and its best with opposed spins was then relaxed in PBE0, as were parallel spins. In PBE0 it lies 63 meV per Mn below them. In r²SCAN itself, the best order with opposed spins lies 84 meV per Mn below parallel spins.", "This order strains the crystal by up to 0.3% and shifts atoms by up to 0.02 Å, which is averaged out in the structure above.", "r²SCAN had relaxed the crystal to 11.12 Å³ per atom.", "Band gap (PBE0): 3.70 eV, indirect, from a point near k = (0.38, 0.38, 0.57) to a point near k = (0.5, 0.5, 0.37). At their nearest, the two edges' k-points lie 0.18 Å⁻¹ apart. The least direct gap is 3.72 eV, at a point near k = (0.5, 0.5, 0.37). On this structure r²SCAN's gap is 1.27 eV, and its least direct gap is 1.29 eV. Here k is in the reciprocal axes of the conventional cell."]}, "run_times": {"this_calculation": ["r²SCAN single point, 21 runs (spin-polarised): from 12 s (14 atoms, 32 k-points) to 75 s (14 atoms, 256 k-points) on 4 vCPUs (Intel Xeon), summing to 15 min.", "r²SCAN single point, 5 runs (spin-polarised): from 11 s (28 atoms, 36 k-points, light settings) to 95 s (28 atoms, 128 k-points) on 16 vCPUs, summing to 3.9 min.", "r²SCAN relaxation, 4 runs (spin-polarised): from 50 s (14 atoms, 5×5×5 k-mesh, 6 steps) to 7.6 min (28 atoms, 36 k-points, 9 steps) on 16 vCPUs (Intel Xeon), summing to 11 min.", "PBE0 single point, 4 runs (14 atoms, 32 k-points, spin-polarised): 36 s to 5.2 min each on 16 vCPUs, summing to 10 min.", "PBEsol+U single point, 4 runs (14 atoms, 16 k-points, spin-polarised): 9 to 20 s each on 4 vCPUs (Intel Xeon), summing to 65 s.", "PBEsol+U search for the lowest filling of the orbitals, 2 runs (14 atoms, 16 k-points, spin-polarised, light settings): 8 to 36 s each on 4 vCPUs (Intel Xeon).", "PBE0 relaxation, 2 runs (14 atoms, 32 k-points, spin-polarised): 6.5 min (5 steps) and 27 min (6 steps) on 16 vCPUs (Intel Xeon).", "r²SCAN single point with band energies, 3 runs (14 atoms, 245 k-points, spin-polarised): from 57 s (bands at 137 k-points) to 91 s (bands at 55 k-points) on 16 vCPUs (Intel Xeon), summing to 3.8 min.", "PBE0 single point with band energies (14 atoms, 4×4×4 k-mesh, bands at 5 k-points, spin-polarised): 8.0 min on 16 vCPUs (AMD EPYC).", "Together these used 20 vCPU-hours."]}}